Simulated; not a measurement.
{"formula": "LaPtSn", "space_group": "Pnma", "property": "surface energy and work function", "of": {"face": "(1 0 1)", "termination": "La, with LaPt at 0.14 Å beneath it as cut"}, "method": {"name": "r²SCAN on a slab", "program": "dft", "known_error": "In our r²SCAN tests, work functions were 0.2 eV too low on average and up to 0.7 (37 faces of 16 crystals), and five elements' mean surface energies within 21% of measurement; compounds' are untested."}, "notes": ["The surface stress is rough: in our test on one face of a metal, it went from 0.8 to 1.9 N/m with the mesh and the thickness.", "The cut breaks 11.5 La–La (3.91 to 3.95 Å), 11.5 La–Pt (3.14 to 3.42 Å), 11.5 La–Sn (3.44 to 3.45 Å) and 3.8 Pt–Sn (2.79 Å) bonds per nm², for the two new faces together.", "The slab is bare and stoichiometric. A learned potential (PET-OMat) chose its cut and starting positions, from which r²SCAN relaxed it. A reconstruction may have been missed, and no other thickness was tried.", "The values leave out spin–orbit coupling.", "The remaining notes are on the crystal's structure and ground state.", "A real form can lie above another if it is made at high pressure or temperature. DFT can also misrank two forms, as r²SCAN puts rutile above anatase, and hcp Co above bcc."], "values": {"surface_energy_J_per_m2": 0.87, "work_function_eV": 2.82, "tensile_surface_stress_averaged_over_directions_N_per_m": 0.4, "outer_atoms_move_out_from_slab_middle_A": {"La": -0.19}}, "structure": {"cell": {"a": 7.624, "b": 4.694, "c": 8.106}, "sites": [["La", "4c", 0.0154, 0.25, 0.1954], ["Pt", "4c", 0.2921, 0.25, 0.9092], ["Sn", "4c", 0.1749, 0.25, 0.5835]], "relaxed_in": "r²SCAN", "starting_structure": "a calculated one from the Materials Project", "slab": {"atoms": 24, "thickness_A": 11.1, "surface_cell": {"a": 4.69, "b": 11.13, "gamma": 90.0}}}, "ground_state": {"method": "r²SCAN", "program": "dft", "energy_above_hull_meV_per_atom": 14, "magnetic_order": "none"}, "notes_on_the_results": {"notes": ["The remaining notes are on the crystal's structure and ground state.", "The crystal lies 14 meV per atom above another structure of this formula, one from the Materials Project in space group P-62m."]}, "run_times": {"this_property": ["The learned potential PET-OMat, first guess at the structure, which DFT may not use (12 atoms): 7 s on 4 vCPUs (AMD EPYC).", "The learned potential PET-OMat, screening and relaxations of candidate slabs, 3 runs (at most 112 atoms): from 57 s (1 face) to 4.2 min (13 faces) on 16 vCPUs (AMD EPYC), summing to 6.2 min.", "r²SCAN relaxation in a fixed cell, 4 runs (24 atoms, cell with vacuum): from 41 s (40 k-points, 5 steps) to 74 s (40 k-points, 9 steps) on 16 vCPUs (AMD EPYC), summing to 3.5 min.", "r²SCAN single point, 7 runs: from 24 s (12 atoms, 756 k-points) to 50 s (24 atoms, 96 k-points, cell with vacuum) on 16 vCPUs (AMD EPYC), summing to 4.2 min.", "Together these used 3.7 vCPU-hours.", "These runs were for 4 cuts of its faces together."]}}